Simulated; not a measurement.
{"formula": "Ba5In4Bi5", "space_group": "P4nc", "property": "electric field gradients and quadrupole couplings", "method": {"name": "r²SCAN+rVV10", "program": "dft", "known_error": "In our tests on 74 crystals, 83 quadrupole couplings of various elements lay typically 10% from the measured ones, and within 25% four times in five, though small ones can be far off."}, "notes": ["The gradients are for atoms at rest. Vzz is the tensor's principal value of largest size. A coupling is the size of eQVzz/h, for the isotope's tabulated quadrupole moment Q (Stone, IAEA, INDC(NDS)-0833, 2021, and for Bi arXiv:2503.19488). A site's number counts its element's sites in the structure's order. The gradients are calculated with harder PAW data than usual, which can change the gradients at elements other than Bi by about a tenth.", "Spin–orbit coupling is left out, which can move the gradients at and beside In and Bi. In our tests it moved some heavy elements' by next to nothing, and Bi's in Bi₂Se₃ by over half."], "caution": "Some of these results are doubtful; see the notes after them.", "values": {"sites": {"Ba1": {"Vzz_1e21_V_per_m2": 3.05, "asymmetry": 0.0, "isotope": "137Ba", "quadrupole_coupling_size_MHz": 17.4, "highest_NQR_line_MHz": 8.7}, "Ba2": {"Vzz_1e21_V_per_m2": -4.99, "asymmetry": 0.69, "isotope": "137Ba", "quadrupole_coupling_size_MHz": 28.5, "highest_NQR_line_MHz": 15.3}, "In": {"Vzz_1e21_V_per_m2": 12.1, "asymmetry": 0.2, "isotope": "115In", "quadrupole_coupling_size_MHz": 225, "highest_NQR_line_MHz": 37.4}, "Bi1": {"Vzz_1e21_V_per_m2": 41.2, "asymmetry": 0.0, "Vzz_axis": "along c (towards a neighbouring Ba)", "isotope": "209Bi", "quadrupole_coupling_size_MHz": 420, "highest_NQR_line_MHz": 70.0}, "Bi2": {"Vzz_1e21_V_per_m2": 59.1, "asymmetry": 0.54, "Vzz_axis": "at 21° to its shortest bond (to In)", "isotope": "209Bi", "quadrupole_coupling_size_MHz": 603, "highest_NQR_line_MHz": 98.0}}}, "structure": {"cell": {"a": 10.633, "c": 9.002}, "sites": [["Ba", "2a", 0, 0, 0], ["Ba", "8c", 0.1049, 0.3115, 0.3223], ["In", "8c", 0.0732, 0.8169, 0.6659], ["Bi", "2a", 0, 0, 0.3852], ["Bi", "8c", 0.1108, 0.6906, 0.005]], "relaxed_in": "r²SCAN+rVV10", "starting_structure": "a calculated one from the Materials Project"}, "ground_state": {"method": "r²SCAN+rVV10", "program": "dft", "energy_above_hull_meV_per_atom": 9, "magnetic_order": "none"}, "notes_on_the_results": {"notes": ["By Löwdin's projections, Bi1's p orbital along the axis of Vzz holds 1.06 electrons, and the two across it 1.24 each on average; Bi2's p orbital along the axis of Vzz holds 1.01 electrons, and the two across it 1.31 each on average. These counts move charge from anions to cations, so they compare only between sites with like neighbours, and to about 0.03 electron. In our tests such counts followed large changes of a gradient, but not always those of about 10%.", "At Ba1, Ba2 and In, a coarser mesh of k-points may change the gradient by up to a quarter, or by 0.04 × 10²¹ V/m² where it is small.", "The remaining notes are on the crystal's structure and ground state.", "Spin–orbit coupling takes the ground state's density of states at the Fermi level from 0.61 to 0.46 per eV per atom."]}, "run_times": {"this_property": ["r²SCAN+rVV10 single point with electric field gradients, 2 runs (28 atoms, 800 eV cutoff): 2.3 min (54 k-points) and 3.7 min (96 k-points) on 16 vCPUs (AMD EPYC).", "r²SCAN+rVV10 single point (28 atoms, 96 k-points): 80 s on 16 vCPUs (AMD EPYC).", "Together these used 1.9 vCPU-hours."]}}